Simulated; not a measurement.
{"material": "NiAl₃ with Fe on 2 of 8 Ni sites and Ga on 2 of 24 Al sites", "family": "alloyed compounds of solder joints and wire bonds", "design": {"compound": "NiAl3", "pad_additive": "Fe", "pad_percent": 20, "solder_additive": "Ga", "solder_percent": 10}, "formula": "Ni3FeAl11Ga", "started_from": "a structure of the plain compound from a list of calculated crystals, which a learned potential may have relaxed", "space_group_of_that_start": "Pnma", "method": "r²SCAN, at 0 K, with the cell and atoms relaxed and without spin–orbit coupling", "check_against_measurements": {"summary": "For plain compounds the change of volume passed its check against diffraction, where differences between two missed by 1.6 percentage points (root mean square, 106 crystals), or 2.1 for those of Fe and Co (19). So did an additive's effect on it in alloys without Fe or Co, missing by 0.8 in 10 series. The heat was compared with calorimetry on 52 crystals, and on 11 additions, whose effects it missed by 3.7 kJ for each mole of atoms, against a bar of 2.5, and the energy above rivals is unchecked.", "properties": {"change of volume": {"bar": "missed, with an error in an additive's effect of 1.01 percentage points in alloys with Fe or Co, the only ones that missed, against a bar of 1 and 1.7 for predicting no change", "least_change_taken_as_resolved": "2.2 percentage points"}, "heat of reaction": {"bar": "missed, with an error in a change of 11 kJ for each mole of atoms, against a bar of 8 and 27 for predicting no change", "least_change_taken_as_resolved": "11.1 kJ/mol of atoms"}}}, "warnings": "The compound is in the lowest of the ordered structures that were tried, which isn't always the one that is known, and it may form only when hot or under pressure. Most measured compounds of Cu, Ni, Fe and Co give out more heat than is calculated, so a positive heat needn't mean that one doesn't form. The rivals are the elements and a list of binary compounds, calculated in the same way, with no solid solutions or ternary compounds. Phonons aren't tested.", "volume_change_on_forming_from_the_solid_elements_percent": -3.44, "heat_of_formation_kJ_per_mole_of_atoms": -32.12, "energy_above_its_rivals_kJ_per_mole_of_atoms": 2.43, "rivals_lowest_mixture_by_shares_of_the_atoms": {"Ga": 0.062, "Fe4Al13": 0.266, "Ni2Al3": 0.13, "NiAl3": 0.542}, "largest_move_of_an_atom_on_relaxing_angstrom": 0.12, "largest_strain_of_the_cells_shape_percent": 1.8, "passes_the_test_of_stability": true, "test_of_stability": "On relaxing, no atom moves by over 0.6 Å and the cell's shape strains by at most 12%. The crystal also lies at most 5 kJ for each mole of atoms above its rivals, or, if the compound without additives already lies above its own rivals, at most 5 kJ more than that.", "volume_cubic_angstrom_per_atom": 14.335, "density_g_per_cm3": 4.333, "structure_before_relaxing": {"cell_angstrom": [[4.7835, -7.31, 0.0], [4.7835, 7.31, 0.0], [-4.7835, 0.0, 6.5749]], "symbols": ["Al", "Al", "Al", "Al", "Al", "Al", "Al", "Al", "Al", "Al", "Al", "Al", "Fe", "Ni", "Ni", "Ni", "Al", "Al", "Al", "Al", "Al", "Al", "Al", "Al", "Al", "Al", "Ga", "Ga", "Fe", "Ni", "Ni", "Ni"], "fractional_positions": [[0.08013, 0.58013, 0.99398], [0.62299, 0.31767, 0.83074], [0.81767, 0.12299, 0.83074], [0.73692, 0.54225, 0.66926], [0.26308, 0.95775, 0.33074], [0.18233, 0.37701, 0.16926], [0.45775, 0.76308, 0.33074], [0.37701, 0.18233, 0.16926], [0.54225, 0.73692, 0.66926], [0.66385, 0.16385, 0.49398], [0.91987, 0.91987, 0.00602], [0.33615, 0.33615, 0.50602], [0.41436, 0.91436, 0.1315], [0.46713, 0.96713, 0.6315], [0.58564, 0.58564, 0.8685], [0.53287, 0.53287, 0.3685], [0.58013, 0.08013, 0.99398], [0.12299, 0.81767, 0.83074], [0.31767, 0.62299, 0.83074], [0.23692, 0.04225, 0.66926], [0.76308, 0.45775, 0.33074], [0.68233, 0.87701, 0.16926], [0.95775, 0.26308, 0.33074], [0.87701, 0.68233, 0.16926], [0.04225, 0.23692, 0.66926], [0.16385, 0.66385, 0.49398], [0.41987, 0.41987, 0.00602], [0.83615, 0.83615, 0.50602], [0.91436, 0.41436, 0.1315], [0.96713, 0.46713, 0.6315], [0.08564, 0.08564, 0.8685], [0.03287, 0.03287, 0.3685]]}, "structure_after_relaxing": {"cell_angstrom": [[4.7052, -7.2919, 0.0207], [4.7052, 7.2919, 0.0207], [-4.6759, 0.0, 6.6645]], "symbols": ["Al", "Al", "Al", "Al", "Al", "Al", "Al", "Al", "Al", "Al", "Al", "Al", "Fe", "Ni", "Ni", "Ni", "Al", "Al", "Al", "Al", "Al", "Al", "Al", "Al", "Al", "Al", "Ga", "Ga", "Fe", "Ni", "Ni", "Ni"], "fractional_positions": [[0.07962, 0.58079, 0.99101], [0.6375, 0.3244, 0.83579], [0.82326, 0.13828, 0.83522], [0.74547, 0.55363, 0.67021], [0.25524, 0.94274, 0.32677], [0.1747, 0.36458, 0.1676], [0.44053, 0.75468, 0.32647], [0.36458, 0.1747, 0.1676], [0.55363, 0.74547, 0.67021], [0.65812, 0.1599, 0.48356], [0.92017, 0.92017, 0.01061], [0.34376, 0.34376, 0.51851], [0.41622, 0.91593, 0.13597], [0.46868, 0.9688, 0.63157], [0.59133, 0.59133, 0.87007], [0.53002, 0.53002, 0.36684], [0.58079, 0.07962, 0.99101], [0.13828, 0.82326, 0.83522], [0.3244, 0.6375, 0.83579], [0.24435, 0.05264, 0.66921], [0.75468, 0.44053, 0.32647], [0.67613, 0.8679, 0.17064], [0.94274, 0.25524, 0.32677], [0.8679, 0.67613, 0.17064], [0.05264, 0.24435, 0.66921], [0.1599, 0.65812, 0.48356], [0.41314, 0.41314, 0.00128], [0.84002, 0.84002, 0.51169], [0.91593, 0.41622, 0.13597], [0.9688, 0.46868, 0.63157], [0.08295, 0.08295, 0.86422], [0.03454, 0.03454, 0.36872]]}, "additives_sites": "One ordered arrangement, the lowest that the learned potential PET-MAD found on relaxing candidates. It also gave the starting volume.", "run_times": ["search of arrangements with the learned potential PET-MAD (32 atoms): 110 s on 16 vCPUs (AMD EPYC).", "r²SCAN relaxation of the cell, 2 runs (32 atoms): 673 to 1,673 s each on 16 vCPUs (Intel Xeon).", "r²SCAN bands in the DFT code (32 atoms): 214 s on 16 vCPUs (Intel Xeon)."]}